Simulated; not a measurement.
{"formula": "SrCaSb", "space_group": "I4/mmm", "property": "phonon spectrum", "method": {"name": "harmonic phonons by finite displacements in r²SCAN+rVV10", "program": "The DFT code for the forces and phonopy 4.13 for the interpolation, with our own scripts for the force constants and sums", "known_error": "In our tests of r²SCAN on insulators without moments, the highest optical frequency at Γ, without any longitudinal shift, was typically 1.3% from the measured one (91 crystals) and the entropy at 298 K 1.2% (62), with nine in ten within about 6 and 4%, but one soft polar mode was 30% too low."}, "notes": ["The force constants are from frozen waves at 4 distinct wavevectors, on a superlattice that is at least 9 Å across.", "The LO–TO splitting is from Born charges and ε∞ found by perturbation theory with r²SCAN.", "The optical frequencies at Γ are without the shift of the longitudinal modes.", "On a superlattice under 10 Å across the displacements may be off by 5% or more, since it has few of the long waves on which they rest.", "The sums over the modes are given whether or not the crystal survives to each temperature, and leave out anharmonicity and thermal expansion.", "An instability between the calculated wavevectors could be missed, as could a weak one to a uniform strain.", "The Debye temperature is that of a Debye spectrum with the same mean frequency, and can lie far from the usual one, which rests on the sound waves.", "The dispersion's lines are in the reciprocal axes of the conventional cell, and run from Γ up to the wave that doubles the primitive cell. A point with * is interpolated, which is least sure for the lowest branches, and can make a real mode imaginary. At ζ = 0 the longitudinal modes have their shift for that direction. On a superlattice under 10 Å across, a low mode with * can be off by half or more, as one was in our test of HfVGe.", "Wavevectors q are in the reciprocal axes of the conventional cell.", "The values leave out spin–orbit coupling."], "caution": "The crystal's structure or ground state is in some doubt; see the notes after the results.", "structure": {"cell": {"a": 4.866, "c": 17.274}, "sites": [["Sr", "4e", 0, 0, 0.1744], ["Ca", "4c", 0, 0.5, 0], ["Sb", "4e", 0, 0, 0.3692]], "relaxed_in": "r²SCAN+rVV10", "starting_structure": "a calculated one from the Alexandria database"}, "values": {"has_imaginary_modes": false, "highest_frequency_cm-1": 235, "optical_frequencies_at_gamma_cm-1": [67, 67, 92, 92, 105, 105, 110, 122, 124, 125, 127, 127, 182, 218, 218], "highest_longitudinal_frequency_at_gamma_cm-1": 221, "frequencies_at_zone_boundary_cm-1": {"q = (0, 0, 1)": [38, 38, 52, 52, 81, 84, 98, 98, 102, 102, 113, 125, 127, 127, 149, 188, 218, 218], "q = (1/2, 1/2, 0)": [65, 69, 84, 86, 87, 89, 89, 90, 92, 92, 101, 108, 121, 122, 148, 150, 232, 235], "q = (1/2, 0, 1/2)": [75, 76, 80, 82, 83, 83, 84, 89, 100, 102, 122, 122, 151, 170, 172, 179, 180, 183]}, "dispersion_cm-1": {"(ζ, 0, 0)": {"ζ = 0": [0, 0, 0, 67, 67, 92, 101, 105, 105, 110, 122, 124, 125, 127, 148, 182, 218, 221], "ζ = 1/4*": [44, 46, 64, 72, 78, 91, 94, 95, 99, 106, 124, 126, 138, 141, 154, 178, 207, 209], "ζ = 1/2*": [76, 76, 80, 81, 82, 84, 85, 91, 96, 105, 118, 127, 150, 170, 173, 178, 180, 183], "ζ = 3/4*": [58, 59, 62, 63, 87, 91, 94, 96, 96, 101, 111, 130, 141, 144, 153, 178, 207, 207], "ζ = 1": [38, 38, 52, 52, 81, 84, 98, 98, 102, 102, 113, 125, 127, 127, 149, 188, 218, 218]}, "(ζ, ζ, 0)": {"ζ = 0": [0, 0, 0, 67, 67, 92, 101, 105, 105, 110, 122, 124, 125, 127, 148, 182, 218, 221], "ζ = 1/8*": [28, 32, 49, 71, 72, 92, 99, 99, 101, 109, 123, 124, 124, 134, 158, 179, 204, 223], "ζ = 1/4*": [51, 57, 79, 80, 83, 91, 92, 94, 94, 105, 114, 123, 123, 144, 167, 170, 191, 227], "ζ = 3/8*": [64, 70, 79, 86, 88, 89, 90, 92, 96, 103, 103, 119, 121, 122, 149, 156, 222, 231], "ζ = 1/2": [65, 69, 84, 86, 87, 89, 89, 90, 92, 92, 101, 108, 121, 122, 148, 150, 232, 235]}, "(0, 0, ζ)": {"ζ = 0": [0, 0, 0, 67, 67, 92, 92, 105, 105, 110, 122, 125, 127, 127, 150, 184, 218, 218], "ζ = 1/4*": [12, 12, 22, 65, 65, 93, 93, 105, 105, 110, 120, 125, 127, 127, 150, 185, 218, 218], "ζ = 1/2*": [23, 23, 44, 61, 61, 95, 95, 104, 104, 108, 114, 125, 127, 127, 150, 186, 218, 218], "ζ = 3/4*": [33, 33, 56, 56, 64, 97, 97, 98, 102, 102, 113, 125, 127, 127, 149, 187, 218, 218], "ζ = 1": [38, 38, 52, 52, 81, 84, 98, 98, 102, 102, 113, 125, 127, 127, 149, 188, 218, 218]}}, "density_of_states": {"bin_width_cm-1": 20, "percent_of_modes": [0, 1, 4, 15, 29, 12, 13, 8, 6, 4, 5, 3]}, "mean_frequency_cm-1": 116, "mean_frequency_by_element_cm-1": {"Sr": 97, "Ca": 159, "Sb": 92}, "debye_temperature_of_the_mean_frequency_K": 222, "widest_gap_cm-1": 0, "zero_point_energy_meV_per_atom": 21.5, "vibrational_free_energy_meV_per_atom": {"50 K": 21, "100 K": 15, "200 K": -12, "298 K": -50, "600 K": -210, "1000 K": -483}, "vibrational_entropy_J_per_K_mol_atoms": {"50 K": 6.0, "100 K": 17.1, "200 K": 32.2, "298 K": 41.7, "600 K": 58.9, "1000 K": 71.6}, "isochoric_heat_capacity_J_per_K_mol_atoms": {"50 K": 11.6, "100 K": 19.6, "200 K": 23.4, "298 K": 24.2, "600 K": 24.8, "1000 K": 24.9}, "isochoric_specific_heat_at_298_K_J_per_g_K": 0.291, "mean_on_site_force_constant_N_per_m": {"Sr": 53, "Ca": 65, "Sb": 65}, "rms_displacement_along_one_axis_at_298_K_Å": {"Sr": 0.11, "Ca": 0.108, "Sb": 0.098}, "rms_displacement_along_one_axis_at_0_K_Å": {"Sr": 0.047, "Ca": 0.055, "Sb": 0.041}, "rms_displacement_by_axis_at_298_K_Å": {"Sr": {"c": 0.097, "perpendicular to c": 0.116}, "Ca": {"c": 0.115, "perpendicular to c": 0.104}, "Sb": {"c": 0.091, "perpendicular to c": 0.101}}}, "ground_state": {"method": "r²SCAN+rVV10", "program": "dft", "energy_above_hull_meV_per_atom": 0, "magnetic_order": "none"}, "notes_on_the_results": {"notes": ["The zone's boundary is listed only where a wave doubles the cell. The softest mode there has 59% of its kinetic energy on Sb, 22% on Sr and 20% on Ca, and moves the atoms mostly perpendicular to c.", "The spectrum has no gap wider than 6 cm⁻¹.", "The remaining notes are on the crystal's structure and ground state.", "In r²SCAN+rVV10, a gap as narrow as this crystal's is often half the real one, or less."]}, "run_times": {"this_property": ["r²SCAN+rVV10 single point (6 atoms, 288 k-points): 14 s on 4 vCPUs (AMD EPYC).", "r²SCAN+rVV10 single point, 19 runs: from 12 s (6 atoms, 288 k-points) to 31 s (12 atoms, 144 k-points) on 16 vCPUs (AMD EPYC), summing to 7.2 min.", "r²SCAN DFPT permittivity and Born charges with their ground state (6 atoms, 243 k-points, 576-point k-mesh for the density and further k-points of its own for the field's response): 36 s on 16 vCPUs (AMD EPYC).", "phonopy, phonon spectrum and thermal properties from given force constants (6 atoms): 2 s on 4 vCPUs (Intel Xeon).", "phonopy, phonon density of states from given force constants (6 atoms): 2 s on 4 vCPUs (Intel Xeon).", "phonopy, phonon dispersion from given force constants (6 atoms): 2 s on 4 vCPUs (Intel Xeon).", "Together these used 2.1 vCPU-hours."]}}